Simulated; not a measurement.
{"formula": "RbDyS2", "space_group": "R-3m", "property": "point defect", "of": {"defect": "Rb on Dy's site"}, "method": {"name": "DD-RSH-CAM supercell at one k-point, with the atoms held where r²SCAN+rVV10 left them after a search in PBEsol, and corrected for its size", "program": "VASP 6.6.1, with our DFT code for the band gap and the permittivities, and pydefect 0.10.1 for the correction"}, "notes": ["Charges from +2 to −2 were calculated, in a supercell of 48 atoms whose images lie 11.3 Å apart. There, at one mean-value k-point, away from Γ, VASP relaxed 14 defect structures with PBEsol, and then, with r²SCAN+rVV10, the best at each charge that the defect held. A relaxation stops, often at its first step in the second functional, once it is predicted to gain under 4 meV more in the first or 8 meV in the second, and that gain is counted. One that runs out of steps may have up to 50 meV left. The size correction (after Kumagai and Oba) uses a static permittivity of 7.3 to 13.0 by axis.", "This Rb has no valence electron left to give once the defect's charge is −2, so at 0 the further holes are on the host's atoms. Only the nearest neighbours are listed, so longer bonds may be left out.", "The remaining notes are on the crystal's structure and ground state.", "Dy is calculated as trivalent, with its 4f electrons held in the core, so their moment and levels are left out. Its PAW file is pslibrary's, regenerated with an added f projector that was set by agreement with VASP.", "The gap in r²SCAN+rVV10 is usually too narrow, but the 4f levels that are left out, above all Pr's and Tb's, can really lie inside a wide gap, and make the real one narrower still."], "caution": "Some of these results are doubtful; see the notes after them.", "structure": {"cell": {"a": 4.036, "c": 22.828}, "sites": [["Rb", "3a", 0, 0, 0], ["Dy", "3b", 0, 0, 0.5], ["S", "6c", 0, 0, 0.2312]], "relaxed_in": "r²SCAN+rVV10", "starting_structure": "a measured one from the Crystallography Open Database"}, "values": {"host_band_gap_eV": 3.95, "stable_charges": [0, -1, -2], "transition_levels": [{"charges": "0/-1", "above_valence_band_eV": 0.59, "below_conduction_band_eV": 3.35}, {"charges": "-1/-2", "above_valence_band_eV": 1.06, "below_conduction_band_eV": 2.89}]}, "ground_state": {"method": "r²SCAN+rVV10", "program": "our DFT code", "energy_above_hull_meV_per_atom": 0, "magnetic_order_without_4f_moments": "none"}, "notes_on_the_results": {"notes": ["VASP then ran DD-RSH-CAM on four of the defect's structures and on the perfect cell, with the atoms held. Those are the states that were stable in r²SCAN or might become so, and the hybrid hasn't tested any other charge. The valence-band top is the perfect cell's highest level, moved by r²SCAN's step from its k-point to the true top, and the gap of 3.9 eV is DD-RSH-CAM's by our DFT code. The 4f electrons of Dy are held in the core, so any band edge, level or trapping that they would bring is left out. DD-RSH-CAM's share of exact exchange falls from 100% at short range to 22% at long range, which is the inverse of the crystal's electronic permittivity, and is half way between at 0.4 Å.", "As the Fermi level rises through the gap, the defect's charge goes from 0 to −1, then −2. (0/−1) lies 0.59 eV above the valence-band top and 3.35 eV below the conduction-band bottom. (−1/−2) lies 1.06 eV above the valence-band top and 2.89 eV below the conduction-band bottom. No positive state was found to be stable in the gap.", "Counting from the valence-band top, the study from r²SCAN+rVV10's energies, in HSE06's gap of 3.2 eV, has (0/−1) not settled; (−1/−2) at 1.02 eV. That puts (−1/−2) 2.17 eV below HSE06's conduction-band bottom. That study's energy at a charge of −1 isn't plain r²SCAN's, whose self-interaction tends to spread a carrier. The trapped hole's energy is taken from its orbital, as calculated in the same structure without that carrier.", "At a charge of −2, it has 6 S at 3.08 Å, where Dy had 6 S at 2.76 Å. At a charge of −1, with one unpaired electron and 66% of the atoms' spin on one S, it has 6 S at 3.08 Å, where Dy had 6 S at 2.76 Å. At a charge of 0, it has 6 S at 2.89 to 3.11 Å and 1 Dy at 3.43 Å, where Dy had 6 S at 2.76 Å, and lies 0.5 Å off the site, and 2 S atoms have moved 0.8 Å off their sites, and two S have formed a bond of 2.18 Å.", "With self-interaction taken out, the study in r²SCAN traps a hole 1.02 eV from the valence-band top, at a charge of −1. Methods can differ by half an eV or more on such a carrier, even on one structure."], "on_the_method": {"known_error": "This sort of defect wasn't checked systematically, but donors' levels deeper than 0.1 eV were 0.4 eV from measured ones on average, and anion vacancies' 0.2 eV."}}, "run_times": {"this_property": ["Our DFT code, r²SCAN DFPT permittivity and Born charges with their ground state (4 atoms, 100 k-points, 240-point k-mesh for the field's response in a reduced basis, 1,400-point k-mesh for the sum of the electric susceptibility): 2.0 min on 4 vCPUs (AMD EPYC).", "Our DFT code, RPA@r²SCAN dielectric matrix at one q-point with its ground state (4 atoms, 4 k-points, 964 empty bands, 150 eV screening cutoff): 6 s on 16 vCPUs (AMD EPYC).", "Our DFT code, DD-RSH-CAM single point (4 atoms, 100 k-points): 14 s on 16 vCPUs (AMD EPYC).", "Our DFT code, r²SCAN single point, 2 runs (4 atoms): 5 s (100 k-points) and 6 s (432 k-points) on 4 vCPUs (AMD EPYC).", "Our DFT code, r²SCAN single point with band energies, 3 runs (4 atoms): from 5 s (100 k-points, bands at 8 k-points) to 6 s (196 k-points, bands at 4 k-points) on 4 vCPUs (AMD EPYC), summing to 17 s.", "Our DFT code, HSE06 single point (4 atoms, 100 k-points): 11 s on 16 vCPUs (AMD EPYC).", "Our DFT code, r²SCAN DFPT Γ-point phonons, permittivity and Born charges with their ground state (4 atoms, 100 k-points, 240-point k-mesh for the field's response in a reduced basis, 1,400-point k-mesh for the sum of the electric susceptibility): 2.7 min on 4 vCPUs (AMD EPYC).", "pydefect, finite-size charge corrections, 20 runs: 2 to 4 s each on 4 vCPUs (AMD EPYC), summing to 46 s.", "Its runs, timed or not, include those on the perfect crystal, and the semilocal search for the defect's structures."]}}